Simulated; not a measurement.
{"formula": "Na3CeY2S6", "space_group": "C2/m", "property": "Bader charges", "method": {"name": "r²SCAN, with Bader's analysis of the density", "program": "our DFT code", "known_error": "In our tests on over 100 crystals, our DFT code's and VASP's mean charges of an element differed by 0.01 e in the median, and by about 0.3 e at most, in perchlorates, where our DFT code's match a calculation with all the electrons."}, "notes": ["A Bader charge is not an oxidation state: in a salt it's usually smaller, and in an alloy it also counts how the atoms share the space.", "Our own script averages the atoms' charges, and gives any maximum of the density on a bond between two like atoms of a non-metal or metalloid to those atoms.", "The remaining notes are on the crystal's structure and ground state.", "r²SCAN leaves the 4f electron of trivalent Ce at the Fermi level, which can make an insulator a metal. A partly filled 4f shell has several states in r²SCAN, and a calculation can end in one that is up to 0.1 eV per atom above the lowest.", "Beside the open 4f shell of trivalent Ce, Eu or Yb, the gap in r²SCAN usually opens at the 4f levels, and was 4 to 8 times too narrow in our tests on five oxides.", "r²SCAN can choose the wrong magnetic order, or give one to a crystal that really has none."], "caution": "The crystal's structure or ground state is in some doubt; see the notes after the results.", "structure": {"cell": {"a": 6.999, "b": 12.124, "c": 7.022, "beta": 109.44}, "sites": [["Na", "2a", 0, 0, 0], ["Na", "4g", 0, 0.3338, 0], ["Ce", "2d", 0, 0.5, 0.5], ["Y", "4h", 0, 0.1668, 0.5], ["S", "4i", 0.2341, 0, 0.7312], ["S", "8j", 0.2483, 0.3285, 0.7301]], "relaxed_in": "r²SCAN", "starting_structure": "a calculated one from the Alexandria database"}, "values": {"mean_charges_e": {"Na": 0.87, "Ce": 1.87, "Y": 2.04, "S": -1.42}, "mean_basin_volumes_Å3": {"Na": 9.5, "Ce": 20.0, "Y": 14.5, "S": 33.9}}, "ground_state": {"method": "r²SCAN", "program": "our DFT code", "energy_above_hull_meV_per_atom": 4, "magnetic_order": "ferromagnetic", "kind_of_order_is_decided_in_this_method": false}, "notes_on_the_results": {"notes": ["The remaining notes are on the crystal's structure and ground state.", "The magnetic order is undecided, since the lowest states are too close to rank with confidence."]}, "run_times": {"this_property": ["Our DFT code, r²SCAN single point with Bader charges (12 atoms, 160 k-points, spin-polarised): 21 s on 16 vCPUs (AMD EPYC)."]}}